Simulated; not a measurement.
{"formula": "ZnCo3F8", "space_group": "C222", "property": "infrared spectrum", "method": {"name": "r²SCAN+U (U = 2.3 eV on Co), from the harmonic vibrations at Γ and the Born charges, with those charges from Berry phases, and with the electronic permittivity in HSE06", "program": "dft", "known_error": "In our tests of r²SCAN on 200 measured infrared and Raman lines of 41 crystals, half of the frequencies were within 1.6% and nine in ten within 7%, soft ones worst, but no intensity was compared with a measurement; none of those tests was on a magnet."}, "notes": ["In our tests HSE06's electronic permittivity was 5% below the measured one in MnO, and 7 to 25% below PBEsol+U's in four oxides.", "By symmetry, the optical modes are 6A, seen in Raman spectra alone; and 9B1 + 8B2 + 10B3, seen in both Raman and infrared spectra.", "Only a few kinds of bond are examined in naming a mode's motion, so it may also stretch others.", "The magnetic order has less symmetry than the atoms, and the modes are averaged over its domains, so any splitting that it causes is left out.", "The lines are at their harmonic, transverse frequencies. Stability away from Γ wasn't calculated. Intensities are areas, averaged over directions and for a mole of the formula as it's written. A relative one has the largest as 100, and is null where symmetry forbids the line. Brackets give the direction of the field that is absorbed. Only the main shares of the kinetic energy are given.", "The remaining notes are on the crystal's structure and ground state.", "In our tests on five chlorides and bromides, the gap in r²SCAN with a U was up to 1.5 eV too narrow. We have tested no fluoride, whose gap may be several eV too narrow.", "r²SCAN+U can choose the wrong magnetic order, or give one to a crystal that really has none."], "caution": "Some of these results are doubtful; see the notes after them.", "structure": {"cell": {"a": 5.436, "b": 9.515, "c": 6.083}, "sites": [["Zn", "2a", 0, 0, 0], ["Co", "2d", 0, 0, 0.5], ["Co", "4k", 0.25, 0.25, 0.2487], ["F", "4g", 0, 0.215, 0], ["F", "4h", 0, 0.2145, 0.5], ["F", "8l", 0.2403, 0.0339, 0.2474]], "relaxed_in": "r²SCAN+U (U = 2.3 eV on Co)", "starting_structure": "a calculated one from the Alexandria database"}, "values": {"infrared_active_lines": 27, "strongest_line_cm-1": 354, "its_intensity_km_per_mol": 740, "total_intensity_km_per_mol": 2465, "highest_polar_longitudinal_frequency_cm-1": 512, "lines": [{"frequency_cm-1": 73, "symmetry": "B3 (∥ a)", "relative_intensity": 0, "raman_active": true, "kinetic_energy": "F 82%"}, {"frequency_cm-1": 83, "symmetry": "B3 (∥ a)", "relative_intensity": 0, "raman_active": true, "kinetic_energy": "Co 66%, F 25%"}, {"frequency_cm-1": 124, "symmetry": "B3 (∥ a)", "relative_intensity": 0, "raman_active": true, "kinetic_energy": "Co 38%, Zn 35%, F 27%"}, {"frequency_cm-1": 146, "symmetry": "B2 (∥ b)", "relative_intensity": 0, "raman_active": true, "kinetic_energy": "Zn 46%, Co 27%, F 27%"}, {"frequency_cm-1": 148, "symmetry": "B1 (∥ c)", "relative_intensity": 0, "raman_active": true, "kinetic_energy": "Co 41%, F 31%, Zn 28%"}, {"frequency_cm-1": 149, "symmetry": "B3 (∥ a)", "relative_intensity": 3, "raman_active": true, "kinetic_energy": "F 87%"}, {"frequency_cm-1": 155, "symmetry": "B2 (∥ b)", "relative_intensity": 0, "raman_active": true, "kinetic_energy": "Co 85%"}, {"frequency_cm-1": 192, "symmetry": "B1 (∥ c)", "relative_intensity": 0, "raman_active": true, "kinetic_energy": "F 63%, Co 24%"}, {"frequency_cm-1": 209, "symmetry": "B3 (∥ a)", "relative_intensity": 11, "raman_active": true, "kinetic_energy": "Co 61%, F 37%"}, {"frequency_cm-1": 211, "symmetry": "B1 (∥ c)", "relative_intensity": 10, "raman_active": true, "kinetic_energy": "F 76%, Co 23%"}, {"frequency_cm-1": 231, "symmetry": "A", "relative_intensity": null, "raman_active": true, "kinetic_energy": "Co 59%, F 41%"}, {"frequency_cm-1": 234, "symmetry": "B1 (∥ c)", "relative_intensity": 0, "raman_active": true, "kinetic_energy": "F 91%"}, {"frequency_cm-1": 237, "symmetry": "B2 (∥ b)", "relative_intensity": 0, "raman_active": true, "kinetic_energy": "F 87%", "motion": "stretches Zn–F"}, {"frequency_cm-1": 274, "symmetry": "B2 (∥ b)", "relative_intensity": 5, "raman_active": true, "kinetic_energy": "F 96%"}, {"frequency_cm-1": 275, "symmetry": "A", "relative_intensity": null, "raman_active": true, "kinetic_energy": "F 83%, Co 17%", "motion": "stretches Zn–F"}, {"frequency_cm-1": 281, "symmetry": "B1 (∥ c)", "relative_intensity": 3, "raman_active": true, "kinetic_energy": "F 82%"}, {"frequency_cm-1": 285, "symmetry": "B2 (∥ b)", "relative_intensity": 0, "raman_active": true, "kinetic_energy": "Co 67%, F 18%"}, {"frequency_cm-1": 290, "symmetry": "B3 (∥ a)", "relative_intensity": 0, "raman_active": true, "kinetic_energy": "F 93%", "motion": "stretches Co–F"}, {"frequency_cm-1": 298, "symmetry": "A", "relative_intensity": null, "raman_active": true, "kinetic_energy": "F 80%, Co 20%"}, {"frequency_cm-1": 317, "symmetry": "B3 (∥ a)", "relative_intensity": 0, "raman_active": true, "kinetic_energy": "F 76%, Co 24%", "motion": "stretches Co–F"}, {"frequency_cm-1": 319, "symmetry": "A", "relative_intensity": null, "raman_active": true, "kinetic_energy": "F 100%", "motion": "stretches Co–F"}, {"frequency_cm-1": 327, "symmetry": "B2 (∥ b)", "relative_intensity": 89, "raman_active": true, "kinetic_energy": "F 62%, Co 32%", "motion": "stretches Co–F and Zn–F"}, {"frequency_cm-1": 348, "symmetry": "B3 (∥ a)", "relative_intensity": 59, "raman_active": true, "kinetic_energy": "F 64%, Co 19%, Zn 17%"}, {"frequency_cm-1": 354, "symmetry": "B1 (∥ c)", "relative_intensity": 100, "raman_active": true, "kinetic_energy": "F 68%, Co 21%", "motion": "stretches Co–F and Zn–F"}, {"frequency_cm-1": 357, "symmetry": "B2 (∥ b)", "relative_intensity": 13, "raman_active": true, "kinetic_energy": "F 78%, Co 18%", "motion": "stretches Co–F"}, {"frequency_cm-1": 368, "symmetry": "B3 (∥ a)", "relative_intensity": 4, "raman_active": true, "kinetic_energy": "F 89%", "motion": "stretches Co–F"}, {"frequency_cm-1": 378, "symmetry": "B2 (∥ b)", "relative_intensity": 2, "raman_active": true, "kinetic_energy": "F 80%, Co 17%", "motion": "stretches Co–F"}, {"frequency_cm-1": 395, "symmetry": "B1 (∥ c)", "relative_intensity": 0, "raman_active": true, "kinetic_energy": "F 67%, Co 22%", "motion": "stretches Co–F"}, {"frequency_cm-1": 408, "symmetry": "B3 (∥ a)", "relative_intensity": 15, "raman_active": true, "kinetic_energy": "F 81%, Co 18%", "motion": "stretches Co–F"}, {"frequency_cm-1": 410, "symmetry": "A", "relative_intensity": null, "raman_active": true, "kinetic_energy": "F 100%"}, {"frequency_cm-1": 415, "symmetry": "B1 (∥ c)", "relative_intensity": 15, "raman_active": true, "kinetic_energy": "F 87%", "motion": "stretches Co–F"}, {"frequency_cm-1": 426, "symmetry": "A", "relative_intensity": null, "raman_active": true, "kinetic_energy": "F 96%"}, {"frequency_cm-1": 481, "symmetry": "B1 (∥ c)", "relative_intensity": 0, "raman_active": true, "kinetic_energy": "F 96%", "motion": "stretches Co–F"}]}, "ground_state": {"method": "r²SCAN+U", "program": "dft", "energy_above_hull_meV_per_atom": 86, "magnetic_order": "ferrimagnetic", "kind_of_order_is_decided_in_this_method": false}, "notes_on_the_results": {"notes": ["The second strongest line, at 327 cm⁻¹, is 89% as strong as the strongest, so a small error could make them change places.", "The Born charges, as means over directions and each element's atoms, are 2.11 for Zn, 2.15 for Co and −1.07 for F. A line's dipole needn't follow from the mean Born charges, since their principal values run from 1.65 to 2.63 for Co and from −1.65 to −0.55 for F.", "The remaining notes are on the crystal's structure and ground state.", "The magnetic order is undecided, since the lowest states are too close to rank with confidence."]}, "run_times": {"this_property": ["r²SCAN+U finite-difference Γ-point phonons with their ground state (12 atoms, 60 k-points, spin-polarised): 13 min on 16 vCPUs (Intel Xeon).", "r²SCAN+U single point with Berry-phase polarisation (12 atoms, 100 k-points, spin-polarised): 80 s on 4 vCPUs (Intel Xeon).", "r²SCAN+U single point with Berry-phase polarisation, 36 runs (12 atoms, 100 k-points, spin-polarised): 15 to 49 s each on 16 vCPUs (Intel Xeon), summing to 17 min.", "HSE06 single point (12 atoms, 16 k-points, spin-polarised): 3.1 min on 16 vCPUs (Intel Xeon).", "HSE06 DFPT permittivity and Born charges with their ground state (12 atoms, 16 k-points, spin-polarised): 14 min on 16 vCPUs (Intel Xeon).", "Together these used 13 vCPU-hours."]}}